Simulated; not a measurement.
{"formula": "RbBe2UCl8", "space_group": "R-3", "property": "magnetic ordering temperature, exchange couplings and magnons", "method": {"name": "r²SCAN+U (U = 1 eV on uranium) fit to collinear orders' energies, with a classical Monte Carlo", "program": "The DFT code and UppASD 6.0.2", "known_error": "Our tests had too few crystals with such spins to give its error."}, "notes": ["These values belong to the calculated collinear order, which may well not be the real one, and another order would have others.", "The couplings are from the energies of collinear orders, with the relaxed crystal held. 6 runs were made, in cells of up to 24 atoms. The k-meshes have 16 to 18 points.", "The Curie–Weiss temperature is much rougher than an ordering temperature, and can have the wrong sign where couplings compete.", "With the same couplings, quantum spins S would have mean-field and Curie–Weiss temperatures (S + 1)/S times as large as these classical ones.", "With a U the couplings and magnons may still be too strong. Classical spins order too low, which can hide that in the temperature.", "The remaining notes are on the crystal's structure and ground state.", "The ground state's moments on uranium are the spins alone, without the orbital moments that spin–orbit coupling brings. The real moments on uranium, and their order, may be quite different, or they may vanish.", "In our tests on UO₂, CeO₂ and CeF₃, the gap in r²SCAN+U was about 1 to 3 eV too narrow (against the measured gaps in Chen and Kaltsoyannis, J. Phys. Chem. C 126, 11426, 2022; Lukens et al., Chemical Science, 2023; and Itoh et al., Journal of Luminescence, 2009).", "With spin–orbit coupling a gap in r²SCAN+U is usually too narrow, so it needn't be nearer the real one than the gap without.", "r²SCAN+U can choose the wrong magnetic order, or give one to a crystal that really has none."], "caution": "Some of these results are doubtful; see the notes after them.", "values": {"curie_temperature_K": null}, "structure": {"cell": {"a": 6.259, "c": 27.881}, "sites": [["Rb", "3a", 0, 0, 0], ["Be", "6c", 0, 0, 0.2532], ["U", "3b", 0, 0, 0.5], ["Cl", "6c", 0, 0, 0.3224], ["Cl", "18f", 0.0171, 0.3163, 0.774]], "relaxed_in": "r²SCAN+U (U = 1 eV on uranium)", "starting_structure": "a calculated one from the Alexandria database"}, "ground_state": {"method": "r²SCAN+U", "program": "dft", "energy_above_hull_meV_per_atom": 48, "magnetic_order": "ferromagnetic", "kind_of_order_is_decided_in_this_method": false}, "notes_on_the_results": {"notes": ["Because of the f moments of U, none of the figures below is given as a value.", "They are fitted to E = −Σ J e·e over pairs of unit vectors, so a positive J favours parallel spins. There are 2 couplings, out to 10.0 Å, which take in those of longer bonds. The fit misses the energies by 0.00 meV per spin, where those energies span 0.10 meV per spin. The spins are U 3.0 μB, by the orders' net moments. Spin–orbit coupling is left out, and the functional describes the f moments of U badly, so what follows may be far from the truth.", "The chief couplings in meV, each with the first atom's number of such neighbours: U–U +0.03 (6 at 6.26 Å), 0.00 (6 at 9.97 Å).", "All of one atom's couplings add up to: U +0.15 meV.", "In the model this order is stable against every small turn, so no spiral, canting or other order lies lower.", "In a classical Monte Carlo (UppASD) it orders at 0.32 K, against 0.59 K in mean field. In one direction its order has next to no stiffness, since its layers or chains are hardly coupled or since couplings cancel, and a lone layer or chain of such spins never quite orders. So the Monte Carlo's figure is only an estimate: the temperature at which the order spreads across the finite sample that was simulated, or across one of its layers. Whether and where the real crystal orders would depend on its anisotropy and on quantum fluctuations, which are left out. The Curie–Weiss temperature is +0.59 K for these classical spins.", "Magnons, by UppASD's linear spin-wave theory without anisotropy: their band is 0.15 meV wide, and the long waves' energy doesn't go as the square of their wavevector, so no stiffness is given for them.", "The remaining notes are on the crystal's structure and ground state.", "The magnetic order is undecided, since the lowest states are too close to rank with confidence."]}, "run_times": {"this_property": ["r²SCAN+U single point, 4 runs (24 atoms, spin-polarised): from 36 s (18 k-points) to 50 s (16 k-points) on 16 vCPUs (Intel Xeon), summing to 2.9 min.", "r²SCAN+U single point, 2 runs (24 atoms, 16 k-points, spin-polarised): 48 to 74 s each on 4 vCPUs (Intel Xeon).", "UppASD, classical Heisenberg Monte Carlo temperature scan with the model's ground state and spin waves (1 spin and 6 couplings per cell, supercells of some thousands of spins): 22 s on 16 vCPUs (AMD EPYC).", "Together these used 61 vCPU-minutes."]}}